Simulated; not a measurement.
{"formula": "LaTi2O5", "space_group": "Pmmn", "property": "a calculation that gave no result", "of": {"calculation": "the vibrations' shifts with pressure"}, "method": {"name": "the vibrations' shifts with pressure, for the crystal as relaxed in r²SCAN+U (U = 1.4 eV on Ti)", "program": "dft"}, "notes": ["The remaining notes are on the crystal's structure and ground state.", "r²SCAN+U can choose the wrong magnetic order, or give one to a crystal that really has none.", "A U can give moments to a compound with one d electron that really has none, as it does the metal SrVO₃, and VO₂, whose ions really pair."], "caution": "The crystal's structure or ground state is in some doubt; see the notes after the results.", "structure": {"origin_choice": 2, "cell": {"a": 3.753, "b": 11.694, "c": 4.918}, "sites": [["La", "2a", 0.25, 0.25, 0.1422], ["Ti", "4e", 0.25, 0.5931, 0.389], ["O", "2b", 0.25, 0.75, 0.5261], ["O", "4e", 0.25, 0.0783, 0.4719], ["O", "4e", 0.25, 0.6258, 0.0365]], "relaxed_in": "r²SCAN+U (U = 1.4 eV on Ti)", "starting_structure": "a calculated one from the Alexandria database"}, "ground_state": {"method": "r²SCAN+U", "program": "dft", "energy_above_hull_meV_per_atom": 78, "magnetic_order": "antiferromagnetic"}, "notes_on_the_results": {"notes": ["It was stopped before it finished.", "The remaining notes are on the crystal's structure and ground state.", "The crystal lies 78 meV per atom above another structure of this formula, one built by analogy with a form of LaMn₂O₅, in space group Pba2.", "The crystal comes out as a metal with its U, which suits insulators: a U favours moments, and an order of charges or orbitals that would open a gap can be missed."]}, "run_times": {"this_calculation": ["r²SCAN+U relaxation in a fixed cell, 9 runs (32 atoms, 216 k-points, spin-polarised): from 66 s (2 steps) to 3.4 min (5 steps) on 16 vCPUs (AMD EPYC), summing to 18 min.", "r²SCAN+U finite-difference Γ-point phonons with their ground state, unfinished (32 atoms, 216 k-points, spin-polarised): 12 h on 16 vCPUs (AMD EPYC).", "Together these used 191 vCPU-hours."]}}